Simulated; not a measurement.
{"formula": "Nb2GeSiSb2", "space_group": "P-4m2", "property": "relaxed structure and formation energy", "method": {"name": "r²SCAN", "program": "dft", "known_error": "On compounds other than oxides and halides in our tests, it missed measured formation enthalpies by 0.06 eV per atom and volumes by 1.6% on average. Its competing phases and elements may have used one too. Put on one zero, their energies agreed within 0.13 meV per atom in nine of ten, but about one magnetic run in fifty ended in another state."}, "notes": ["A learned potential took the relaxation's first steps, and DFT finished it. No distortion of lower symmetry was looked for, except any that an order of spins or orbitals brings, so the crystal may be unstable against one.", "The values with spin–orbit coupling rest on a further run, with no atom moved. All the others leave it out.", "The hull is built from a list of measured and predicted phases of these elements, in the same method. Most of those were relaxed by a learned potential and then loosely by DFT, which in a few left the potential's cell as it was.", "In our tests the cohesive energies of 22 transition metals missed by 0.4 eV per atom on average, and a compound carries its elements' errors in proportion.", "The states at the Fermi level are averaged over about 0.1 eV.", "Our list of phases has no other structure of this formula, so none was compared."], "structure": {"cell": {"a": 3.692, "c": 8.228}, "sites": [["Nb", "2g", 0, 0.5, 0.2422], ["Ge", "1a", 0, 0, 0], ["Si", "1b", 0.5, 0.5, 0], ["Sb", "2g", 0, 0.5, 0.6149]], "relaxed_in": "r²SCAN", "before_relaxation": {"source": "a calculated one from the Open Quantum Materials Database", "space_group": "P-4m2", "cell": {"a": 3.706, "c": 8.26}, "sites": [["Nb", "2g", 0, 0.5, 0.2422], ["Ge", "1a", 0, 0, 0], ["Si", "1b", 0.5, 0.5, 0], ["Sb", "2g", 0, 0.5, 0.6149]]}}, "values": {"formation_energy_eV_per_atom": -0.41, "energy_above_hull_meV_per_atom": 6, "cohesive_energy_eV_per_atom": 4.83, "band_gap_eV": 0.0, "states_at_fermi_level_per_eV_per_atom": 0.17, "unenhanced_sommerfeld_coefficient_mJ_per_K2_per_mol_of_atoms": 0.41, "density_g_per_cm3": 7.85, "volume_Å3_per_atom": 18.69, "magnetic_order": "none", "formation_energy_with_spin_orbit_eV_per_atom": -0.41, "band_gap_with_spin_orbit_eV": 0.0, "states_at_fermi_level_with_spin_orbit_per_eV_per_atom": 0.17, "dimensions_of_bonding": 3, "is_polar": false, "nearest_neighbours_Å": {"Ge–Si": 2.61, "Nb–Ge": 2.72, "Nb–Sb": 2.86}, "neighbours": {"Nb": "2 Ge at 2.72 Å, 2 Si at 2.72 Å and 5 Sb (4 at 2.86 and 1 at 3.07 Å)", "Ge": "4 Si at 2.61 Å and 4 Nb at 2.72 Å", "Si": "4 Ge at 2.61 Å and 4 Nb at 2.72 Å", "Sb": "5 Nb (4 at 2.86 and 1 at 3.07 Å) and 4 Sb at 3.22 Å"}, "shortest_distances_of_other_pairs_Å": {"Ge–Sb": 3.67, "Si–Sb": 3.67, "Nb–Nb": 3.69, "Ge–Ge": 3.69, "Si–Si": 3.69}, "lowest_mixture_of_other_formulas": [{"formula": "NbGeSb", "space_group": "P4/nmm", "share_of_atoms": 0.5, "formation_energy_eV_per_atom": -0.371, "structure_is_from": "the Materials Project"}, {"formula": "NbSiSb", "space_group": "P4/nmm", "share_of_atoms": 0.5, "formation_energy_eV_per_atom": -0.462, "structure_is_by_analogy": true}], "energy_above_that_mixture_meV_per_atom": 6}, "notes_on_the_results": {"notes": ["The formation energy is relative to bcc Nb, diamond Ge, diamond Si and rhombohedral Sb.", "No lower state came from starting with parallel spins.", "Its electrons could fill whole bands, but these overlap the next by at least 0.77 eV."]}, "run_times": {"relaxation_and_ground_state": ["The learned potential PET-MAD, first guess at the structure, which DFT may not use (6 atoms): 14 s on 4 vCPUs (AMD EPYC).", "r²SCAN single point, 5 runs (6 atoms): from 9 s (72 k-points, spin-polarised) to 15 s (768 k-points) on 4 vCPUs (AMD EPYC), summing to 62 s.", "r²SCAN relaxation (6 atoms, 384 k-points, 6 steps): 22 s on 4 vCPUs (AMD EPYC).", "r²SCAN single point with band energies (6 atoms, 384 k-points, bands at 198 k-points): 21 s on 4 vCPUs (AMD EPYC).", "r²SCAN single point with density of states (6 atoms, 216 k-points, 1,728-point k-mesh for the density of states): 18 s on 4 vCPUs (AMD EPYC).", "r²SCAN+SOC single point with density of states (6 atoms, 216 k-points, 1,728-point k-mesh for the density of states): 24 s on 16 vCPUs (AMD EPYC).", "Together these used 16 vCPU-minutes."]}}